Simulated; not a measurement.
{"formula": "SrB6", "space_group": "Pm-3m", "property": "surface energy and work function", "of": {"face": "(1 1 1)", "termination": "3 B, with Sr at 0.49 Å beneath it as cut"}, "method": {"name": "r²SCAN on a slab", "program": "dft", "known_error": "In our r²SCAN tests, work functions were 0.2 eV too low on average and up to 0.7 (37 faces of 16 crystals), and five elements' mean surface energies within 21% of measurement; compounds' are untested."}, "notes": ["The surface stress is rough: in our test on one face of a metal, it went from 0.8 to 1.9 N/m with the mesh and the thickness.", "The cut breaks 39.5 Sr–B (3.08 Å) and 19.7 B–B (1.76 Å) bonds per nm², for the two new faces together.", "The slab is bare and stoichiometric. A learned potential (PET-OMat) chose its cut and starting positions, from which r²SCAN relaxed it. A reconstruction may have been missed, and no other thickness was tried."], "caution": "The crystal's structure or ground state is in some doubt; see the notes after the results.", "values": {"surface_energy_J_per_m2": 2.09, "work_function_eV": 4.29, "tensile_surface_stress_averaged_over_directions_N_per_m": 0.2, "outer_atoms_move_out_from_slab_middle_A": {"B": -0.21}}, "measured": ["Measured on SrB6 (Pm-3m): work function 2.7 eV.", "Measured on SrB6 (Pm-3m): work function 2.67 eV (thermionic emitter).", "Measured on SrB6 (Pm-3m): work function 2.67 eV (thermionic emission)."], "structure": {"cell": {"a": 4.189}, "sites": [["Sr", "1a", 0, 0, 0], ["B", "6f", 0.2035, 0.5, 0.5]], "relaxed_in": "r²SCAN", "starting_structure": "a measured one from the Crystallography Open Database", "slab": {"atoms": 35, "thickness_A": 12.1, "surface_cell": {"a": 5.92, "b": 5.92, "gamma": 60.0}}}, "ground_state": {"method": "r²SCAN", "program": "dft", "energy_above_hull_meV_per_atom": 0, "magnetic_order": "none"}, "notes_on_the_results": {"notes": ["The remaining notes are on the crystal's structure and ground state.", "The ground state's bands, in r²SCAN, touch or overlap only slightly, and that functional can close a real gap."]}, "run_times": {"this_property": ["The learned potential PET-OMat, first guess at the structure, which DFT may not use (7 atoms): 7 s on 4 vCPUs (AMD EPYC).", "The learned potential PET-OMat, screening and relaxations of candidate slabs, 3 runs (at most 128 atoms): from 44 s (1 face) to 3.4 min (7 faces) on 16 vCPUs, summing to 5.0 min.", "r²SCAN relaxation in a fixed cell, 4 runs (cell with vacuum): from 12 s (35 atoms, 49 k-points, 4 steps) to 41 s (56 atoms, 35 k-points, 7 steps) on 16 vCPUs (AMD EPYC), summing to 92 s.", "r²SCAN single point, 5 runs: from 12 s (35 atoms, 100 k-points, cell with vacuum) to 42 s (56 atoms, 70 k-points, cell with vacuum) on 16 vCPUs (AMD EPYC), summing to 1.9 min.", "r²SCAN single point (7 atoms, 2,704 k-points): 17 s on 4 vCPUs (AMD EPYC).", "r²SCAN single point (7 atoms, 2,700 k-points): 24 s on 4 vCPUs (Intel Xeon 6975P-C).", "r²SCAN single point (14 atoms, 1,600 k-points): 9 s on 16 vCPUs (AMD EPYC).", "r²SCAN single point with band energies, 2 runs (cell with vacuum): 18 s (28 atoms, 169 k-points, bands at 23 k-points) and 48 s (56 atoms, 70 k-points, bands at 22 k-points) on 16 vCPUs (AMD EPYC).", "Together these used 2.6 vCPU-hours.", "These runs were for 4 cuts of its faces together."]}}